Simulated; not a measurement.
{"formula": "Zr2CrSi2", "space_group": "C2/m", "property": "Bader charges", "method": {"name": "r²SCAN, with Bader's analysis of the density", "program": "our DFT code", "known_error": "In our tests on over 100 crystals, our DFT code's and VASP's mean charges of an element differed by 0.01 e in the median, and by about 0.3 e at most, in perchlorates, where our DFT code's match a calculation with all the electrons."}, "notes": ["Sites are numbered by element in the order of the structure's list, and are given only where an element's atoms differ by 0.05 e or more.", "A Bader charge is not an oxidation state: in a salt it's usually smaller, and in an alloy it also counts how the atoms share the space.", "Our own script averages the atoms' charges, and gives any maximum of the density on a bond between two like atoms of a non-metal or metalloid to those atoms.", "Electrons between the atoms, as in an electride, count as an atom's unless the density has a maximum there.", "The remaining notes are on the crystal's structure and ground state.", "r²SCAN puts the magnetic metals Cr, Fe and Co too low in energy beside many of their compounds, so one that has been made can seem unstable, most of all where that element is among its competing phases.", "r²SCAN can give a metal moments that are too large, or that the real one lacks, and can choose the wrong order."], "values": {"mean_charges_e": {"Zr": 1.38, "Cr": 0.2, "Si": -1.48}, "charges_of_unlike_sites_e": {"Zr1": 1.41, "Zr2": 1.34, "Si1": -1.35, "Si2": -1.6}, "mean_basin_volumes_Å3": {"Zr": 15.4, "Cr": 13.4, "Si": 20.5}}, "structure": {"cell": {"a": 10.302, "b": 3.913, "c": 9.598, "beta": 118.12}, "sites": [["Zr", "4i", 0.0104, 0, 0.1801], ["Zr", "4i", 0.1907, 0, 0.6067], ["Cr", "4i", 0.2791, 0, 0.1311], ["Si", "4i", 0.368, 0, 0.9344], ["Si", "4i", 0.4828, 0, 0.616]], "relaxed_in": "r²SCAN", "starting_structure": "a calculated one from the Alexandria database"}, "ground_state": {"method": "r²SCAN", "program": "our DFT code", "energy_above_hull_meV_per_atom": 54, "magnetic_order": "antiferromagnetic"}, "run_times": {"this_property": ["Our DFT code, r²SCAN single point with Bader charges (10 atoms, 540 k-points, spin-polarised): 60 s on 16 vCPUs (Intel Xeon)."]}}